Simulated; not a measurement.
{"formula": "HfCd2In", "space_group": "P4/mmm", "property": "Bader charges", "method": {"name": "r²SCAN, with Bader's analysis of the density", "program": "our DFT code", "known_error": "In our tests on over 100 crystals, our DFT code's and VASP's mean charges of an element differed by 0.01 e in the median, and by about 0.3 e at most, in perchlorates, where our DFT code's match a calculation with all the electrons."}, "notes": ["A Bader charge is not an oxidation state: in a salt it's usually smaller, and in an alloy it also counts how the atoms share the space.", "Our own script averages the atoms' charges, and gives any maximum of the density on a bond between two like atoms of a non-metal or metalloid to those atoms.", "Electrons between the atoms, as in an electride, count as an atom's unless the density has a maximum there.", "The values leave out spin–orbit coupling."], "structure": {"cell": {"a": 4.313, "c": 4.494}, "sites": [["Hf", "1a", 0, 0, 0], ["Cd", "2e", 0, 0.5, 0.5], ["In", "1c", 0.5, 0.5, 0]], "relaxed_in": "r²SCAN", "starting_structure": "a calculated one from the Alexandria database"}, "values": {"mean_charges_e": {"Hf": 1.24, "Cd": -0.38, "In": -0.48}, "mean_basin_volumes_Å3": {"Hf": 17.3, "Cd": 21.4, "In": 23.4}}, "ground_state": {"method": "r²SCAN", "program": "our DFT code", "energy_above_hull_meV_per_atom": 0, "magnetic_order": "none"}, "run_times": {"this_property": ["Our DFT code, r²SCAN single point with Bader charges (4 atoms, 2,420 k-points): 34 s on 4 vCPUs (Intel Xeon)."]}}